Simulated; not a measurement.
{"formula": "Sr3NiFe2O9", "space_group": "P-3m1", "property": "magnetocrystalline anisotropy and orbital moments", "method": {"name": "r²SCAN with spin–orbit coupling, by second variation with a local stand-in for r²SCAN's exchange–correlation kernel in the spins' response", "program": "dft", "known_error": "On 20 ferromagnetic metals in our tests, given their measured structures and orders, it had the measured easy direction for 15 and the anisotropy constant within a factor of two for 10, but another order can reverse its sign."}, "notes": ["The finest k-mesh has 2,304 points, with 100 empty bands and a smearing of 0.1 eV.", "An element's sites are numbered as they come in the structure.", "The remaining notes are on the crystal's structure and ground state.", "r²SCAN+U can choose the wrong magnetic order, or give one to a crystal that really has none."], "caution": "The crystal's structure or ground state is in some doubt; see the notes after the results.", "values": {"anisotropy_constant_MJ_per_m3": null}, "structure": {"cell": {"a": 5.413, "c": 6.642}, "sites": [["Sr", "1a", 0, 0, 0], ["Sr", "2d", "1/3", "2/3", 0.3346], ["Ni", "1b", 0, 0, 0.5], ["Fe", "2d", "1/3", "2/3", 0.8299], ["O", "3e", 0.5, 0, 0], ["O", "6i", 0.1694, 0.8306, 0.6711]], "relaxed_in": "r²SCAN+U (U = 2.4 eV on Ni and 2.5 eV on Fe)", "starting_structure": "a calculated one from the Alexandria database"}, "ground_state": {"method": "r²SCAN+U", "program": "dft", "energy_above_hull_meV_per_atom": 34, "magnetic_order": "ferromagnetic"}, "notes_on_the_results": {"notes": ["None of the figures below is given as a value, since it is an oxide or a halide that comes out as a metal, which is often false and then spoils the anisotropy.", "Spin–orbit coupling is added to the collinear state by second variation. In r²SCAN the spin moments within atomic spheres are Ni 1.17, Fe 2.82, O1 0.11, O2 0.04 μB. This calculation leaves out the U, so its moments and gap differ from the ground state's. The net spin moment gives μ₀M = 0.56 T. The magnetic atoms are taken to be those of Ni and Fe.", "The easy axis comes out as c. Spins at right angles to it, along a, cost 0.0115 meV per magnetic atom more, so K = 0.0328 MJ/m³, to within about 0.0009 from the k-points and their smearing.", "Orbital moments within atomic spheres, in second variation, with the spins along c and then along a, and positive where parallel to the atom's spin: Ni 0.063 and 0.063; Fe 0.007 and 0.007 μB.", "The remaining notes are on the crystal's structure and ground state.", "The crystal comes out as a metal with its U, which suits insulators: a U favours moments, and an order of charges or orbitals that would open a gap can be missed."]}, "run_times": {"this_property": ["r²SCAN single point with force-theorem magnetic anisotropy, 2 runs (15 atoms, 288 k-points, spin-polarised): 38 s and 1.9 min (2,304-point k-mesh for the non-self-consistent bands) on 16 vCPUs.", "pymatgen, Ewald sums of magnetic dipoles: 1 s on 4 vCPUs (AMD EPYC).", "Together these used 40 vCPU-minutes."]}}